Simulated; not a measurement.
{"material": "amorphous SiO₂/largely crystalline HfO₂ with an oxide layer of 75% Ca and 25% Ra", "family": "dipole layers between amorphous silica and largely crystalline hafnia", "design": {"dopant": "Ca", "codopant": "Ra", "share": 25}, "added_cations_1e14_per_cm2": {"Ca": 5.44, "Ra": 1.81}, "method": "Learned potentials made this structure. NEP89 quenched the two films, and PET-MAD relaxed them, and then, with every mass set to 25 u, melted the middle of the stack at 5000 K, held it at 3200 K for 4.5 ps, cooled it to 1400 K in 9 ps and then to 100 K, and relaxed it. r²SCAN at 500 eV (PAW, Γ point, dipole correction) then relaxed it for up to 12 steps, towards 0.12 eV/Å. Atoms tagged 0 stayed where the potentials put them, and those tagged 2 moved as one body. The undoped stacks' and crystalline oxides' values were calculated beforehand in the DFT code, with the same PAW files. A threshold shift is the vacuum step of a blank, which is the same stack with a layer of HfO₂, less this stack's.", "check_against_measurements": "This method missed its check: for six elements, differences between mean shifts were 0.32 V off, where 0.25 was allowed and predicting no change gives 0.44. That supports a large change's direction, and not its size. The other quantities are unchecked. No measured shift was compared for Ca. No measured shift was compared for Ra.", "limits": "There is no silicon channel, gate metal or fixed charge, and the layer was put at the interface by hand. The potentials have no explicit long-range electrostatics. PET-MAD's energies favour large dipoles more than r²SCAN's do, so it probably exaggerates differences between layers. The slab's free faces can set its gap. The melt's height is fixed by an assumed volume for each oxide, which the added thickness mostly repeats.", "note": "This is one small glass. Its step scatters from glass to glass by 0.6 to 1.2 V, depending on the layer, so only the mean of many is a prediction. A state's shares are as the DFT code divides it among the atoms, and another division would give other shares.", "zero_of_the_shifts": "The blank only adds HfO₂ to HfO₂, which should shift nothing, yet its vacuum step lies 0.26 ± 0.05 V from that of the stack with no layer, for an unknown cause. So the zero of these shifts is unsure by about that much, and those from the blank were mostly more negative than the measured ones.", "threshold_shift_of_all_cells_V": {"mean": -1.107, "standard_error": 0.083, "cells": 127, "mean_from_the_stack_with_no_layer": -0.846}, "r2SCAN": {"vacuum_step_hafnia_less_silica_eV": -0.902, "slab_gap_eV": 4.392, "highest_filled_state_shares": {"Si": 0.0, "O": 0.95, "Hf": 0.04, "Ra": 0.0, "Ca": 0.0}, "lowest_empty_state_shares": {"Si": 0.05, "O": 0.58, "Hf": 0.03, "Ra": 0.08, "Ca": 0.25}, "threshold_shift_V": 0.051, "largest_force_left_eV_per_angstrom": 0.239, "dopants": {"Ca": {"effective_coordination_number": 4.48, "oxygen_bond_angstrom": 2.289, "share_of_its_oxygens_on_Si": 0.75, "share_of_its_oxygens_on_Hf": 0.35}, "Ra": {"effective_coordination_number": 4.83, "oxygen_bond_angstrom": 2.785, "share_of_its_oxygens_on_Si": 0.55, "share_of_its_oxygens_on_Hf": 0.64}}, "Si_O_Si_bridges": 40, "oxygens_on_one_Si": 16, "O_O_bonds": 0}, "structure_from_the_learned_potentials": {"cell_angstrom": [10.5, 10.5, 29.0], "elements": "Si O Si O O O O O O Si O O O O Si Si O Si O Si O O O O Si O Si Si O O Si O O Si Si Si O O O Si O Si O O O Si Si Si Si O O O O O O O O O O O Si Si O O Si O O Si O O O O O O O Hf Hf O O Hf O O O Hf O O Hf O Hf O O Hf O Hf O O Hf Hf O O Hf O O Hf O O O O Hf Hf Hf O O O O O Hf O Hf O O O O O O O O Hf Hf O O O Hf Hf Hf O O O O O O Hf Hf O Ra Ca O Ca O O Ca Ca O O O O Ra Ca O Ca", "tags": "0001010000110101000111100111100111110110010100100001100100011101111000111121211111212121212121111122121121212222111221222221121112212212122212221111111111111111", "positions_angstrom": [[9.522, 5.212, 6.461], [1.116, 10.161, 7.672], [8.882, 2.516, 6.454], [1.133, 0.448, 11.767], [2.77, 6.05, 5.629], [8.741, 3.14, 12.856], [8.828, 3.955, 5.677], [6.67, 3.954, 9.027], [2.35, 8.626, 5.747], [1.227, 9.735, 6.082], [9.748, 7.796, 15.569], [6.458, 2.965, 15.269], [7.623, 1.512, 6.187], [4.26, 8.193, 10.186], [9.323, 7.994, 6.401], [3.5, 4.463, 9.168], [2.025, 3.406, 5.366], [4.542, 7.228, 8.912], [2.175, 1.933, 7.417], [2.693, 0.741, 11.294], [8.959, 0.415, 10.778], [0.405, 1.424, 9.432], [2.985, 2.244, 11.823], [5.944, 7.46, 8.093], [6.15, 8.318, 6.713], [3.733, 10.212, 11.924], [6.762, 9.124, 12.532], [10.048, 8.05, 9.459], [2.804, 0.581, 9.673], [8.635, 5.38, 7.829], [1.447, 2.0, 5.96], [6.731, 9.836, 10.943], [6.089, 2.211, 10.94], [10.059, 9.194, 16.297], [6.63, 4.242, 16.192], [2.1, 3.601, 11.722], [1.71, 0.561, 5.239], [4.23, 3.076, 9.35], [8.665, 10.079, 16.281], [3.375, 7.465, 6.197], [9.518, 6.581, 5.619], [9.619, 3.991, 11.88], [7.717, 8.217, 6.293], [4.48, 5.721, 9.463], [3.365, 7.484, 7.822], [2.111, 4.739, 6.342], [0.065, 0.313, 10.561], [8.258, 4.146, 8.804], [6.875, 0.624, 7.353], [3.033, 4.495, 7.638], [9.944, 7.774, 7.907], [1.018, 9.905, 16.156], [0.53, 3.249, 11.555], [5.924, 9.937, 6.806], [8.842, 2.826, 8.052], [8.474, 8.425, 9.834], [4.935, 7.755, 5.742], [0.576, 4.932, 6.841], [10.242, 9.147, 5.713], [0.379, 9.332, 9.982], [7.937, 9.96, 9.851], [5.778, 2.655, 9.49], [5.98, 1.523, 8.346], [10.416, 6.79, 10.306], [3.981, 8.594, 11.752], [8.867, 4.333, 10.36], [9.897, 5.438, 12.614], [1.67, 0.915, 8.569], [10.326, 1.927, 6.082], [8.086, 10.448, 8.199], [2.371, 4.517, 10.352], [5.331, 8.314, 12.607], [6.708, 3.852, 17.848], [1.368, 8.946, 19.817], [1.416, 4.691, 23.757], [1.433, 10.402, 18.384], [8.421, 6.136, 22.226], [3.091, 9.137, 18.008], [6.752, 9.068, 17.965], [10.183, 7.696, 19.645], [3.11, 1.168, 18.068], [1.456, 1.154, 20.069], [6.664, 2.3, 21.751], [10.18, 2.544, 19.6], [1.409, 2.247, 23.694], [6.719, 6.432, 18.153], [3.164, 3.543, 23.333], [1.433, 3.652, 19.708], [6.666, 3.55, 23.337], [7.983, 5.21, 16.121], [4.919, 9.942, 23.753], [3.179, 2.54, 19.59], [10.162, 7.543, 21.736], [3.132, 7.783, 19.611], [8.346, 1.146, 20.086], [1.409, 6.399, 20.009], [8.39, 10.362, 18.463], [4.861, 10.338, 18.211], [6.669, 10.27, 21.94], [8.422, 9.948, 23.751], [6.634, 2.472, 19.607], [3.169, 5.014, 21.941], [2.79, 7.86, 12.502], [6.653, 7.807, 19.647], [10.165, 10.269, 21.93], [3.194, 6.449, 18.062], [3.164, 2.293, 21.745], [10.102, 6.374, 18.095], [4.919, 0.884, 22.231], [10.169, 8.797, 23.319], [1.416, 0.881, 22.218], [10.157, 2.297, 21.739], [10.154, 1.057, 18.228], [4.928, 1.161, 20.009], [10.099, 3.882, 18.007], [8.417, 2.255, 23.703], [4.919, 6.132, 22.23], [4.967, 3.698, 19.762], [3.17, 8.795, 23.323], [6.679, 7.548, 21.744], [3.172, 7.541, 21.741], [3.171, 10.266, 21.933], [4.913, 4.694, 23.761], [6.789, 10.328, 13.59], [4.909, 8.906, 19.734], [1.418, 7.5, 23.689], [6.705, 1.112, 18.046], [1.381, 5.096, 18.156], [8.473, 5.102, 18.425], [8.428, 7.504, 23.701], [6.668, 5.021, 21.948], [8.355, 3.646, 19.829], [8.416, 0.888, 22.225], [1.418, 6.128, 22.222], [4.85, 5.204, 18.363], [4.912, 2.25, 23.707], [8.448, 6.363, 20.084], [4.924, 7.501, 23.7], [8.418, 4.698, 23.758], [10.167, 5.015, 21.937], [4.905, 6.407, 20.063], [6.674, 8.798, 23.329], [10.164, 3.544, 23.329], [1.42, 9.942, 23.744], [3.15, 8.445, 15.363], [6.758, 0.77, 15.629], [8.437, 8.904, 19.88], [1.411, 6.35, 11.825], [2.371, 4.543, 12.975], [7.888, 8.034, 12.762], [10.013, 5.558, 15.043], [7.46, 7.653, 16.222], [1.408, 5.068, 16.142], [4.87, 10.226, 16.219], [3.229, 3.913, 17.958], [5.245, 5.147, 16.22], [3.222, 3.41, 15.278], [8.355, 6.548, 11.305], [10.11, 9.017, 17.984], [7.408, 1.579, 12.375]]}, "structure_after_r2SCAN": {"cell_angstrom": [10.5, 10.5, 29.0], "elements": "Si O Si O O O O O O Si O O O O Si Si O Si O Si O O O O Si O Si Si O O Si O O Si Si Si O O O Si O Si O O O Si Si Si Si O O O O O O O O O O O Si Si O O Si O O Si O O O O O O O Hf Hf O O Hf O O O Hf O O Hf O Hf O O Hf O Hf O O Hf Hf O O Hf O O Hf O O O O Hf Hf Hf O O O O O Hf O Hf O O O O O O O O Hf Hf O O O Hf Hf Hf O O O O O O Hf Hf O Ra Ca O Ca O O Ca Ca O O O O Ra Ca O Ca", "tags": "0001010000110101000111100111100111110110010100100001100100011101111000111121211111212121212121111122121121212222111221222221121112212212122212221111111111111111", "positions_angstrom": [[9.522, 5.212, 6.461], [1.116, 10.161, 7.672], [8.882, 2.516, 6.454], [1.123, 0.418, 11.773], [2.77, 6.05, 5.629], [8.758, 3.203, 12.948], [8.828, 3.955, 5.677], [6.67, 3.954, 9.027], [2.35, 8.626, 5.747], [1.227, 9.735, 6.082], [9.104, 6.894, 15.369], [5.955, 2.214, 14.971], [7.623, 1.512, 6.187], [4.195, 8.167, 10.175], [9.323, 7.994, 6.401], [3.521, 4.438, 9.16], [2.025, 3.406, 5.366], [4.542, 7.228, 8.912], [2.175, 1.933, 7.417], [2.681, 0.676, 11.283], [8.948, 0.362, 10.77], [0.404, 1.395, 9.439], [2.975, 2.187, 11.819], [5.944, 7.46, 8.093], [6.15, 8.318, 6.713], [3.693, 10.136, 11.934], [6.763, 9.16, 12.311], [10.052, 8.048, 9.454], [2.809, 0.564, 9.662], [8.635, 5.38, 7.829], [1.447, 2.0, 5.96], [6.625, 9.776, 10.725], [6.199, 2.198, 10.943], [9.485, 8.277, 16.078], [6.088, 3.445, 15.984], [2.083, 3.548, 11.685], [1.71, 0.561, 5.239], [4.265, 3.064, 9.383], [8.101, 9.18, 16.086], [3.375, 7.465, 6.197], [9.518, 6.581, 5.619], [9.615, 3.945, 11.829], [7.717, 8.217, 6.293], [4.48, 5.711, 9.453], [3.365, 7.484, 7.822], [2.111, 4.739, 6.342], [0.041, 0.28, 10.571], [8.258, 4.146, 8.804], [6.875, 0.624, 7.353], [3.033, 4.495, 7.638], [9.944, 7.774, 7.907], [0.47, 8.922, 15.951], [0.511, 3.162, 11.533], [5.924, 9.937, 6.806], [8.842, 2.826, 8.052], [8.488, 8.415, 9.79], [4.935, 7.755, 5.742], [0.576, 4.932, 6.841], [10.242, 9.147, 5.713], [0.408, 9.304, 9.992], [7.942, 9.954, 9.819], [5.816, 2.639, 9.509], [5.98, 1.523, 8.346], [10.42, 6.752, 10.246], [3.983, 8.521, 11.769], [8.864, 4.282, 10.349], [9.911, 5.397, 12.515], [1.67, 0.915, 8.569], [10.326, 1.927, 6.082], [8.086, 10.448, 8.199], [2.356, 4.451, 10.314], [5.396, 8.236, 12.495], [6.149, 2.941, 17.582], [0.832, 8.001, 19.561], [0.894, 3.732, 23.52], [0.924, 9.455, 18.117], [7.899, 5.177, 21.989], [2.579, 8.198, 17.794], [6.272, 8.147, 17.845], [9.657, 6.764, 19.416], [2.615, 0.214, 17.796], [0.953, 0.2, 19.816], [6.142, 1.341, 21.514], [9.659, 1.605, 19.356], [0.887, 1.288, 23.457], [6.186, 5.512, 17.937], [2.642, 2.584, 23.096], [0.913, 2.695, 19.468], [6.144, 2.591, 23.1], [7.451, 4.361, 15.904], [4.397, 8.982, 23.516], [2.66, 1.577, 19.328], [9.64, 6.584, 21.498], [2.603, 6.843, 19.389], [7.826, 0.216, 19.861], [0.896, 5.452, 19.78], [7.879, 9.428, 18.276], [4.354, 9.34, 17.982], [6.147, 9.311, 21.703], [7.899, 8.989, 23.514], [6.101, 1.531, 19.376], [2.647, 4.055, 21.704], [2.823, 7.725, 12.506], [6.153, 6.855, 19.447], [9.643, 9.31, 21.692], [2.682, 5.533, 17.833], [2.641, 1.334, 21.508], [9.584, 5.443, 17.873], [4.397, -0.074, 21.994], [9.646, 7.838, 23.082], [0.894, -0.078, 21.981], [9.635, 1.338, 21.502], [9.641, 0.127, 17.992], [4.408, 0.203, 19.774], [9.578, 2.95, 17.77], [7.895, 1.296, 23.466], [4.397, 5.173, 21.993], [4.446, 2.748, 19.53], [2.648, 7.836, 23.086], [6.157, 6.589, 21.507], [2.65, 6.582, 21.504], [2.648, 9.307, 21.696], [4.391, 3.734, 23.524], [6.693, 10.378, 13.334], [4.387, 7.946, 19.516], [0.896, 6.541, 23.452], [6.18, 0.197, 17.815], [0.858, 4.166, 17.934], [7.958, 4.179, 18.181], [7.906, 6.545, 23.464], [6.146, 4.062, 21.71], [7.816, 2.708, 19.561], [7.894, -0.07, 21.988], [0.896, 5.168, 21.985], [4.312, 4.27, 18.155], [4.389, 1.291, 23.47], [7.919, 5.416, 19.848], [4.402, 6.542, 23.462], [7.896, 3.739, 23.521], [9.645, 4.056, 21.7], [4.375, 5.451, 19.841], [6.152, 7.839, 23.092], [9.642, 2.585, 23.092], [0.897, 8.982, 23.507], [2.623, 7.221, 15.304], [6.231, -0.079, 15.466], [7.944, 7.97, 19.714], [1.407, 6.291, 11.736], [2.342, 4.478, 12.945], [7.966, 8.162, 12.56], [9.51, 4.721, 14.81], [6.839, 6.847, 16.051], [0.898, 4.248, 15.938], [4.55, 9.011, 16.016], [2.712, 2.982, 17.723], [4.708, 4.337, 15.994], [2.708, 2.634, 15.014], [8.381, 6.554, 11.272], [9.535, 8.082, 17.762], [6.956, 1.99, 12.887]]}, "run_times": ["melt and quench of 2 cells with the learned potential PET-MAD, 64 runs (160 atoms): 3,443 to 6,582 s each on 4 vCPUs (AMD EPYC, Intel Xeon).", "r²SCAN relaxation, 127 runs (160 atoms): 231 to 2,718 s each on 16 vCPUs (AMD EPYC, Intel Xeon).", "HSE06 single point, 4 runs (160 atoms): 812 to 946 s each on 16 vCPUs (Intel Xeon)."]}